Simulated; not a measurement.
{"step": "Hf–O + H₂ → Hf–H + H–O", "site": "one of the stack's own Hf–O bonds", "place": "2.1 Å into the amorphous HfO₂ from interface 1, monolayer MoS₂ under amorphous HfO₂", "stack": "amorphous HfO₂ on monolayer MoS₂", "series": ["the reactions of one bond (at Hf63–O190, one of the stack's own Hf–O bonds) in a stack of amorphous HfO₂ on monolayer MoS₂, by the reagent", "the step X–Y + H₂ → X–H + H–Y (X and Y are the bond's own atoms), at the bonds of one interface in a stack of amorphous HfO₂ on monolayer MoS₂, at interface 1, monolayer MoS₂ under amorphous HfO₂"], "model": "The clean cell has 198 atoms and is 12.7 × 11.0 Å in the plane. It repeats 6 Å of monolayer MoS₂ and 13 Å of amorphous HfO₂, with no vacuum. The periodic stack alternates unstrained monolayer MoS₂ with amorphous HfO₂, whose outermost O atoms are 11 Å apart, across van der Waals gaps. One S atom has a weak bond of 2.9 Å to an exposed Hf. The oxide's faces have 2.9 hydroxyl groups per nm². The oxide was melted and quenched alone, between flat walls, on the learned potential NEP89, and then annealed on the learned potential PET-MAD, while a restraint kept the film from polarising along the normal. This one was chosen from 8 that r²SCAN+rVV10 relaxed, by their energies, gaps, built-in fields and odd coordinations. r²SCAN+rVV10 aged it by keeping whichever of 252 local disturbances lowered it without ordering the glass further, and relaxed its atoms and its period. It is one model of many possible local structures.", "method": "Plane-wave PAW DFT in our DFT code, with waves that fade out about a cutoff of 510 eV and end at 561, the one k-point (¼, ¼, ¼) and 0.01 eV of Gaussian smearing. A model of springs sketched routes for this step, with its possible partners and the sides from which they meet. PET-MAD and another learned potential followed those, and proposed 2 routes. The meta-GGA r²SCAN took a single point at each one's top, and relaxed the ends of each, with all atoms free in a fixed lattice. It ran a climbing-image nudged elastic band of five inner images on 1 of them. The screened hybrid HSE06 then relaxed that route's ends and band again. The values in the double range-separated hybrid HISS are single points on HSE06's structures. The values in the GGA RPBE are single points on r²SCAN's structures. In this stack r²SCAN has rVV10 and HSE06 has D3(BJ), and the others have no dispersion. The periodic images of each stage's fitted dipole are removed by this study's own model of layered dielectrics. In the model that corrects for periodic images, the sheet has its bulk crystal's permittivities over one layer's spacing, and a further 0.6 Å of vacuum, with smoothed edges, parts it from the insulator on each side. That width was fitted to the far atoms' potentials in 58 charged states of such stacks with glasses, and in five with h-BN. Every functional's start, top and end were solved with a search for lower electronic states. This is one step at one site of one model, and another mechanism can be lower. The energies have no vibrations, tunnelling or temperature.", "known_errors": "Against 10 measured activation energies of H₂'s reaction with dangling bonds and of the H's loss, with zero-point terms, HSE06 was 0.35 eV off on average (16% of their size). That missed our marks, but beat predicting no change between like cases. The others' mean misses were: HISS 0.36 eV (17%), r²SCAN 0.39 eV (18%). At the Si and Ge of a channel, its barriers counted from H₂ in the gas were on average 0.33 eV too low (21%), and its energies to free an H atom 0.48 eV too high (18%). Some of the measured barriers count from H₂ dissolved in the oxide, which could move that first error by 0.1 eV (6%) either way. Those are all in Si, SiGe, SiC or SiO₂, and no other material's, passivant's or step's energy was checked. In 162 cases drawn at random, a wider search from another seed found a top over 0.1 eV lower in r²SCAN for 11, by up to 1.05 eV (65% of its barrier). In 124 cases, VASP's r²SCAN barrier on the same structures differed by 0.01 eV on average (0.9%).", "notes": ["The two paths differ in whether Hf92–O174 changes, so some of the functionals' spread may come from that."], "conventions": "The reaction energy is the end's less the start's. Each is this route's own local minimum, with the reactants or the products side by side, and their lowest form can lie well under it. Atoms keep their numbers in the clean stack, but for added ones and the site's own H, which follow those, and z runs across the layers. Each near atom is given in one periodic image, so a bond may cross the cell's edge. An IAO charge is an atom's charge in our DFT code's intrinsic atomic orbitals.", "bonds_in_HSE06": {"broken": ["Hf63–O190", "Hf75–O95", "H199–H200"], "formed": ["Hf69–O95", "Hf77–O160", "Hf92–O145", "O190–H200"]}, "barrier_eV": {"HSE06": 0.65, "HISS": 0.73, "r²SCAN": 0.6, "RPBE": 0.52}, "reverse_barrier_eV": {"HSE06": 0.24, "HISS": 0.32, "r²SCAN": 0.16, "RPBE": 0.11}, "reaction_energy_eV": {"HSE06": 0.41, "HISS": 0.4, "r²SCAN": 0.43, "RPBE": 0.41}, "eV over the neutral site alone and H₂ in the gas": {"start": {"HSE06": 0.31, "HISS": 0.49, "r²SCAN": 0.38, "RPBE": 0.94}, "top": {"HSE06": 0.96, "HISS": 1.22, "r²SCAN": 0.98, "RPBE": 1.47}, "end": {"HSE06": 0.72, "HISS": 0.9, "r²SCAN": 0.82, "RPBE": 1.36}}, "agreement_of_the_functionals": {"spread_of_the_barrier": "0.21 eV, or 32% of HSE06's barrier", "all_give_the_reaction_energy_one_sign": true}, "paths": {"HSE06": {"distance_along_it_angstrom": [0.0, 0.79, 1.51, 2.35, 3.03, 3.9, 4.24], "uncorrected_energy_eV": [0.0, 0.01, 0.03, 0.3, 0.65, 0.41, 0.41], "lengths_angstrom": {"Hf63–O190": [2.21, 2.22, 2.23, 2.67, 2.83, 3.05, 3.07], "Hf63–H199": [2.28, 2.26, 2.25, 2.19, 2.02, 1.93, 1.93], "Hf69–O95": [2.9, 2.89, 2.87, 2.8, 2.77, 2.44, 2.39], "Hf75–O95": [2.36, 2.36, 2.36, 2.48, 2.49, 2.79, 2.88], "Hf77–O160": [3.04, 3.03, 3.0, 2.65, 2.53, 2.34, 2.31], "Hf92–O145": [2.83, 2.82, 2.78, 2.66, 2.64, 2.51, 2.48], "O190–H200": [2.18, 2.15, 2.1, 1.8, 1.24, 0.99, 0.98], "H199–H200": [0.76, 0.76, 0.76, 0.77, 0.98, 1.52, 1.55]}}, "r²SCAN": {"distance_along_it_angstrom": [0.0, 0.81, 1.51, 2.29, 3.12, 3.73, 4.18], "uncorrected_energy_eV": [0.0, 0.01, 0.05, 0.26, 0.6, 0.45, 0.43], "lengths_angstrom": {"Hf63–O190": [2.23, 2.24, 2.31, 2.84, 2.95, 3.05, 3.08], "Hf63–H199": [2.26, 2.25, 2.22, 2.21, 2.01, 1.94, 1.93], "Hf69–O95": [2.87, 2.86, 2.82, 2.76, 2.72, 2.52, 2.39], "Hf75–O95": [2.37, 2.38, 2.41, 2.56, 2.57, 2.72, 2.89], "Hf77–O160": [3.01, 2.98, 2.89, 2.55, 2.45, 2.36, 2.31], "Hf92–O145": [2.85, 2.83, 2.75, 2.65, 2.63, 2.56, 2.5], "Hf92–O174": [2.82, 2.83, 2.89, 2.94, 2.94, 3.03, 3.14], "O190–H200": [2.16, 2.14, 2.05, 1.9, 1.24, 1.01, 0.99], "H199–H200": [0.76, 0.76, 0.76, 0.77, 0.99, 1.43, 1.52]}}}, "hydrogen's_vibrations_in_r²SCAN": {"moving_atoms_with_all_others_held": ["H199", "H200"], "harmonic_modes_per_cm": {"start": [330, 462, 532, 738, 1030, 4143], "top": ["695i", 693, 1044, 1368, 1545, 1668], "end": [673, 733, 961, 1066, 1386, 3035], "H₂ in the gas": [4437]}, "zero_point_energy_to_add_eV": {"barrier": {"H": -0.057, "D": -0.04}, "top_over_H₂_in_the_gas": {"H": 0.12, "D": 0.08}, "reverse_barrier": {"H": -0.095, "D": -0.067}, "reaction_energy": {"H": 0.038, "D": 0.027}}}, "rates": {"about": "Estimates as (kT/h) exp(−barrier/kT), with any zero-point term above, and with no entropy or tunnelling. They are for atoms that already lie as at that end, so the supply of a reactant isn't in them. A barrier under 0.15 eV has none, nor has a path with no top between its ends, or an end that is held or that lies over a dip. The isotope ratio is from the harmonic partition functions of the modes above. An error of 0.1 eV is a factor of 18 at 125 °C, and of 6 at 400 °C.", "forward at 125 °C": {"log10_per_second": {"HSE06": 5.4, "HISS": 4.4, "r²SCAN": 6.0, "RPBE": 7.1}, "spread_in_decades": 2.7, "rate_over_that_with_D_for_every_moving_H": 2.5}, "forward at 400 °C": {"log10_per_second": {"HSE06": 8.7, "HISS": 8.1, "r²SCAN": 9.1, "RPBE": 9.7}, "spread_in_decades": 1.6, "rate_over_that_with_D_for_every_moving_H": 2.1}, "reverse at 125 °C": {"log10_per_second": {"HISS": 10.1}, "rate_over_that_with_D_for_every_moving_H": 2.6}, "reverse at 400 °C": {"log10_per_second": {"HISS": 11.5}, "rate_over_that_with_D_for_every_moving_H": 1.9}}, "electrons_in_HSE06": {"gap of monolayer MoS₂, eV": 2.12, "start": {"iao_charges": {"H199": 0.04, "H200": 0.02, "Hf63": 1.5, "O190": -0.8}}, "top": {"iao_charges": {"H199": -0.22, "H200": 0.22, "Hf63": 1.46, "O190": -0.79}}, "end": {"iao_charges": {"H199": -0.36, "H200": 0.34, "Hf63": 1.42, "O190": -0.79}, "localised orbitals over the valence edge of monolayer MoS₂": [{"eV": 0.24, "spin": "both", "filling": 1.0, "largest_shares": {"H199": 0.27, "Mo6": 0.05, "S27": 0.05}}]}}, "ends_in_HSE06": {"start": [{"atom": "H199", "bonds_angstrom": {"H200": 0.755, "Hf63": 2.284}, "bond_angles_degrees": [83.4]}, {"atom": "H200", "bonds_angstrom": {"H199": 0.755}}, {"atom": "Hf63", "bonds_angstrom": {"O138": 1.943, "O178": 2.047, "O116": 2.115, "O98": 2.121, "O190": 2.21, "O141": 2.28, "H199": 2.284}}, {"atom": "O190", "bonds_angstrom": {"Hf89": 2.04, "Hf69": 2.102, "Hf63": 2.21}, "bond_angles_degrees": [101.1, 109.4, 137.1]}], "end": [{"atom": "H199", "bonds_angstrom": {"Hf63": 1.928}}, {"atom": "H200", "bonds_angstrom": {"O190": 0.985}}, {"atom": "Hf63", "bonds_angstrom": {"O138": 1.917, "H199": 1.928, "O178": 2.065, "O98": 2.1, "O141": 2.253, "O116": 2.257}}, {"atom": "O190", "bonds_angstrom": {"H200": 0.985, "Hf89": 2.191, "Hf69": 2.201}, "bond_angles_degrees": [103.0, 109.1, 140.4]}]}, "near_atoms_in_HSE06_angstrom": {"start": {"H200": [0.17, -0.84, -0.58], "H199": [0.43, -1.55, -0.56], "O190": [-0.24, 0.68, 0.94], "Hf63": [1.13, -0.95, 1.53], "O178": [2.17, 0.63, 0.75], "O98": [-0.84, -1.64, 1.96], "Hf89": [-2.16, 0.13, 1.32], "S27": [0.56, 0.55, -2.55], "Hf69": [0.98, 2.36, 1.27], "O162": [-2.65, -1.65, 0.26], "O138": [1.64, -2.63, 0.7], "S13": [-1.04, -2.23, -2.57], "O127": [-2.92, 1.48, 0.16], "O148": [-1.7, 0.54, 3.28], "O116": [0.94, -0.91, 3.64], "O166": [-1.09, 2.95, 2.24], "O129": [1.04, 1.99, 3.27], "S24": [2.15, -2.22, -2.54], "O160": [0.36, 3.87, 0.15], "O141": [3.19, -1.09, 2.49], "Hf73": [3.85, 1.02, 1.77], "Hf92": [-1.24, -1.21, 4.09], "O139": [-0.51, -4.41, 0.55], "Hf75": [-1.11, 4.67, 1.25], "Hf77": [1.49, -4.52, 1.26], "O168": [1.63, -3.72, 3.16], "Hf58": [2.5, -2.21, 4.19], "O145": [-0.05, 1.01, 5.39], "O95": [0.84, 4.96, 2.55]}, "top, those over 0.1 Å from the start": {"H200": [0.0, 0.0, 0.0], "H199": [0.34, -0.85, -0.35], "O190": [-0.47, 0.95, 0.64], "Hf63": [1.17, -1.2, 1.46], "O178": [2.0, 0.59, 0.9], "O98": [-0.86, -1.56, 1.89], "Hf89": [-2.29, 0.16, 1.27], "S27": [0.75, 0.62, -2.52], "Hf69": [0.89, 2.43, 1.29], "O138": [1.64, -2.85, 0.6], "S13": [-0.84, -2.13, -2.51], "O127": [-3.19, 1.43, 0.11], "O148": [-1.77, 0.58, 3.19], "S24": [2.34, -2.13, -2.49], "O160": [0.4, 4.11, 0.27], "O141": [3.13, -1.23, 2.44], "Hf73": [3.76, 0.99, 1.76], "O139": [-0.63, -4.4, 0.56], "Hf75": [-1.26, 4.71, 1.27], "Hf77": [1.4, -4.74, 1.18], "O168": [1.53, -3.76, 3.1], "Hf58": [2.44, -2.31, 4.19], "O145": [-0.18, 0.93, 5.33], "O95": [0.82, 4.87, 2.62]}, "end, those over 0.1 Å from the start": {"H200": [-0.07, 0.63, 0.04], "H199": [0.34, -0.82, -0.33], "O190": [-0.52, 1.27, 0.63], "Hf63": [1.15, -1.19, 1.38], "O178": [1.92, 0.68, 1.0], "O98": [-0.88, -1.45, 1.87], "Hf89": [-2.32, 0.18, 1.24], "S27": [0.7, 0.61, -2.52], "Hf69": [0.96, 2.68, 1.44], "O162": [-2.78, -1.64, 0.27], "O138": [1.65, -2.89, 0.64], "S13": [-0.89, -2.14, -2.51], "O127": [-3.25, 1.41, 0.08], "O148": [-1.79, 0.67, 3.14], "O166": [-1.14, 3.16, 2.28], "O129": [0.92, 2.02, 3.33], "S24": [2.29, -2.14, -2.49], "O160": [0.39, 4.31, 0.32], "O141": [3.15, -1.22, 2.41], "Hf73": [3.74, 0.99, 1.76], "Hf92": [-1.23, -1.02, 4.07], "O139": [-0.67, -4.33, 0.56], "Hf75": [-1.4, 4.79, 1.2], "Hf77": [1.38, -4.79, 1.2], "O168": [1.49, -3.81, 3.13], "Hf58": [2.41, -2.29, 4.14], "O145": [-0.24, 0.89, 5.3], "O95": [1.07, 4.72, 2.68]}}, "run_times": ["r²SCAN relaxation in our DFT code (198 atoms): 98 s on 16 vCPUs (AMD EPYC).", "r²SCAN single point with a search for lower states in our DFT code, 4 runs (198 to 200 atoms): 427 to 520 s each on 16 vCPUs (AMD EPYC).", "sketches of the reaction's routes from a model of springs: 2 s on 2 vCPUs (AMD EPYC).", "searches for saddles and their ends with a learned potential, and not DFT (200 atoms): 11 s on one shared H100.", "r²SCAN single point in our DFT code, 2 runs (200 atoms): 46 to 56 s each on 16 vCPUs (AMD EPYC).", "r²SCAN relaxation of a reaction's end in our DFT code, 4 runs (200 atoms): 115 to 150 s each on 16 vCPUs (AMD EPYC).", "search of the reaction's routes with the learned potential PET-MAD (200 atoms): 441 s on 16 vCPUs (AMD EPYC).", "r²SCAN elastic band in our DFT code (200 atoms): 782 s on 16 vCPUs (AMD EPYC).", "HSE06 relaxation in our DFT code (198 atoms): 648 s on 16 vCPUs (AMD EPYC).", "HSE06 single point with a search for lower states in our DFT code, 4 runs (198 to 200 atoms): 53 to 60 s each on one H200.", "HSE06 relaxation of a reaction's end in our DFT code, 2 runs (200 atoms): 440 to 469 s each on 16 vCPUs (AMD EPYC).", "HSE06 elastic band in our DFT code (200 atoms): 112 s on one H200.", "HISS single point with a search for lower states in our DFT code, 3 runs (200 atoms): 82 to 89 s each on one H200.", "HISS single point with a search for lower states in our DFT code (198 atoms): 92 s on one H100.", "RPBE single point with a search for lower states in our DFT code, 4 runs (198 to 200 atoms): 100 to 147 s each on 16 vCPUs (AMD EPYC).", "r²SCAN displacements of hydrogen in our DFT code, 3 runs (200 atoms): 310 to 361 s each on 16 vCPUs (AMD EPYC)."]}